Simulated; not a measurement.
{"formula": "BaVO2(PO4)", "space_group": "P2_1/c", "property": "relaxed structure and formation energy", "method": {"name": "r²SCAN", "program": "dft", "known_error": "On oxides and halides in our tests, it missed measured formation enthalpies by 0.07 eV per atom and volumes by 1% on average. Its competing phases and elements may have used any of our builds. Put on one zero, their energies agreed within 0.13 meV per atom in nine of ten, but about one magnetic run in fifty ended in another state."}, "notes": ["A learned potential took the relaxation's first steps, and DFT finished it. No distortion of lower symmetry was looked for, except any that an order of spins or orbitals brings, so the crystal may be unstable against one.", "The hull is built from a list of measured and predicted phases of these elements, in the same method. Most of those were relaxed by a learned potential and then loosely by DFT, which in a few left the potential's cell as it was.", "In our tests the cohesive energies of 22 transition metals missed by 0.4 eV per atom on average, and a compound carries its elements' errors in proportion.", "A label such as O1 counts that element's sites, in the structure's order.", "The formation energy is relative to bcc Ba, bcc V, black P (measured enthalpies usually start from red P or else from white P, which lies higher) and O₂ molecules.", "Our list of phases has no other structure of this formula, so none was compared.", "In our tests on thirteen oxides of pentavalent V, the gap in r²SCAN was from 13% narrower than the measured one to 30% wider, and more often wider."], "values": {"formation_energy_eV_per_atom": -2.826, "energy_above_hull_meV_per_atom": 0, "cohesive_energy_eV_per_atom": 5.84, "band_gap_eV": 2.8, "gap_is_direct": false, "least_direct_gap_eV": 2.88, "density_g_per_cm3": 4.21, "volume_Å3_per_atom": 13.8, "magnetic_order": "none", "dimensions_of_bonding": 3, "is_polar": false, "nearest_neighbours_Å": {"P–O": 1.51, "V–O": 1.62, "Ba–O": 2.63}, "neighbours": {"Ba": "9 O at 2.63 to 3.12 Å [1 more O at 3.53 Å]", "V": "6 O (2 at 1.62 to 1.67 and 4 at 1.95 to 2.18 Å, the nearest two 107° apart) [VO₆ octahedron, uneven bonds, angles 78 to 107°]", "P": "4 O (1 at 1.51, 1 at 1.55 and 2 at 1.57 Å)", "O1": "1 V at 1.62 Å and 2 Ba at 2.71 and 3.12 Å", "O2": "1 P at 1.51 Å and 2 Ba at 2.63 and 2.79 Å", "O3 and O5": "1 P at 1.57 Å, 1 V at 1.95 to 1.96 Å (P–O–V 127 to 129°) and 1 Ba at 2.87 Å", "O4": "2 V at 1.67 and 2.18 Å (98° apart) and 1 Ba at 2.67 Å", "O6": "1 P at 1.55 Å, 1 V at 2.17 Å (P–O–V 117°) and 2 Ba at 2.88 and 3.12 Å"}, "shortest_distances_of_other_pairs_Å": {"V–V": 2.92, "Ba–P": 3.47, "Ba–V": 3.87}, "lowest_mixture_of_other_formulas": [{"formula": "Ba3(VO)2(PO4)4", "space_group": "P-1", "share_of_atoms": 0.75, "formation_energy_eV_per_atom": -2.808, "structure_is_by_analogy": true}, {"formula": "BaV2O6", "space_group": "C222", "share_of_atoms": 0.25, "formation_energy_eV_per_atom": -2.843, "structure_is_from": "the Materials Project"}], "energy_above_that_mixture_meV_per_atom": -10}, "measured": ["Measured at an unlisted temperature: a = 5.616 Å, b = 10.062 Å, c = 8.727 Å and β = 90.90° (Kang et al., Acta Crystallographica C, 1992; COD 2000806). The relaxed volume is 0.8% larger. In the measured cell, the relaxed fractional coordinates put every atom within 0.08 Å of its measured place.", "Measured: volume 13.70 Å³/atom (diffraction)."], "structure": {"cell": {"a": 5.704, "b": 10.027, "c": 8.69, "beta": 91.11}, "sites": [["Ba", "4e", 0.1497, 0.1903, 0.0865], ["V", "4e", 0.3442, 0.5875, 0.0849], ["P", "4e", 0.3474, 0.6163, 0.7201], ["O", "4e", 0.0975, 0.6296, 0.1601], ["O", "4e", 0.1289, 0.5859, 0.6255], ["O", "4e", 0.2845, 0.6689, 0.884], ["O", "4e", 0.311, 0.0675, 0.516], ["O", "4e", 0.4862, 0.0181, 0.2339], ["O", "4e", 0.4936, 0.2238, 0.8515]], "relaxed_in": "r²SCAN", "before_relaxation": {"source": "a measured one from the Crystallography Open Database", "space_group": "P2_1/c", "cell": {"a": 5.616, "b": 10.062, "c": 8.727, "beta": 90.9}, "sites": [["Ba", "4e", 0.1614, 0.1866, 0.0843], ["V", "4e", 0.3408, 0.5868, 0.0861], ["P", "4e", 0.3445, 0.619, 0.7221], ["O", "4e", 0.0894, 0.6252, 0.1623], ["O", "4e", 0.1236, 0.5897, 0.6278], ["O", "4e", 0.282, 0.6713, 0.8851], ["O", "4e", 0.3045, 0.0671, 0.5154], ["O", "4e", 0.4854, 0.0144, 0.2332], ["O", "4e", 0.495, 0.227, 0.849]]}}, "notes_on_the_results": {"notes": ["Through its 9 O, Ba shares edges with 3 Ba, 3 V and 1 P, and corners with 2 V and 4 P. Through its 6 O, V shares edges with 3 Ba and 1 V, and corners with 2 Ba and 3 P. Through its 4 O, P shares an edge with 1 Ba, and corners with 4 Ba and 3 V.", "The relaxed crystal is itself among the listed phases, one from the Materials Project, and the Materials Project or the COD lists a sample in its space group.", "No moments survive from a start with parallel spins.", "The band gap is indirect, from Γ to the zone-boundary point k = (0.5, 0, 0). The least direct gap lies at Γ. Here k is in the reciprocal axes of the conventional cell."]}, "run_times": {"relaxation_and_ground_state": ["The learned potential PET-OMat, first guess at the structure, which DFT may not use (36 atoms): 13 s on 4 vCPUs (AMD EPYC).", "r²SCAN single point, 2 runs (36 atoms): 13 s (24 k-points, spin-polarised) and 15 s (84 k-points) on 16 vCPUs (AMD EPYC).", "r²SCAN relaxation (36 atoms, 24 k-points, 7 steps): 18 s on 16 vCPUs (AMD EPYC).", "r²SCAN single point with band energies, 2 runs (36 atoms, 24 k-points): 12 s (bands at 21 k-points) and 21 s (bands at 76 k-points) on 16 vCPUs (AMD EPYC).", "Together these used 22 vCPU-minutes."]}}